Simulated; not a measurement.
{"material": "amorphous Ti₅₉Zr₂₄Pt₁₁W₆", "family": "amorphous metals", "design": {"base": "Ti", "second": "W", "second_percent": 6, "third": "Zr", "third_percent": 24, "fourth": "Pt", "fourth_percent": 11}, "nominal_atomic_percent": {"Pt": 11.0, "Ti": 59.0, "W": 6.0, "Zr": 24.0}, "method": "One cell of this glass, which learned potentials quenched from the melt and DFT then relaxed. One cell's values scatter about the glass's. So fast a quench leaves more disorder than a real glass has, and the composition may really crystallise or unmix. VASP then calculated the cells in r²SCAN at one k-point, without spin. A cell counts as relaxed if no force is over 0.15 eV/Å. For the moduli, our DFT code relaxed the atoms of this cell further, to a tolerance of 0.01 eV/Å, in r²SCAN at one k-point, at VASP's volume and with spin treated as in VASP. No atom moved by more than 0.12 Å. Our DFT code then relaxed the atoms again under each of six strains, at ±1%. A cell gives no moduli if an atom then moves by over 0.15 Å. One k-point is coarse for a metal, so a finer mesh could move the moduli either way. The moduli are Voigt's averages, an upper bound. Neighbours are counted within the mean of their solid-angle shells, and their means are over the atoms. The mean bond length averages each kind of bond's median. The formation energy is from the elements' crystals and molecules, whose runs had their own cutoff and k-meshes, with no correction.", "check_against_measurements": {"summary": "Against measurements on amorphous metals, this method's mean error, and its root-mean-square error in a change, were: density 3% high and 9% (31 cases); Young's modulus 9% low and 17% (58 cases, and 2 with no value). Over amorphous materials of all sorts, they were 1% high and 2% for 50 bond lengths, and 1% high and 13% for 53 coordination numbers. No formation energy or thermal conductivity was compared. Magnetisations were compared almost only for alloys rich in Fe, Co and Ni. The spins start parallel, so a dilute alloy can keep a moment here and really be no ferromagnet, as Co₄₅Y₅₅ did, with 0.12 T. Moduli for which DFT relaxed the atoms under strain, as here, weren't compared with measurements. In those that were, a learned potential proposed how the atoms shift, which relaxes them less fully, and so gives stiffer values. So this record's method is probably further below measured moduli, on average, than that comparison shows.", "properties": {"density": {"bar": "missed, with an error in a change of 9%, against a bar of 5.5% and 80% for predicting no change", "least_change_taken_as_resolved": "10%"}, "Young's modulus": {"bar": "unchecked", "least_change_taken_as_resolved": "22%"}}}, "atoms_in_the_cell": {"Pt": 11, "Ti": 59, "W": 6, "Zr": 24}, "density_g_per_cm3": 7.459, "youngs_modulus_gpa": 71.608, "mean_coordination": 12.18, "mean_bond_length_angstrom": 2.968, "formation_energy_ev_per_atom": -0.131, "bulk_modulus_gpa": 118.469, "shear_modulus_gpa": 25.588, "failures": [], "structure_from_the_learned_potential": {"cubic_cell_side_angstrom": 12.249, "positions_angstrom": {"Pt": [[4.659, 1.714, 2.37], [1.204, 6.796, 3.028], [0.969, 11.273, 5.894], [10.78, 10.513, 7.269], [5.784, 9.863, 3.086], [10.54, 9.755, 2.957], [8.536, 4.618, 9.307], [11.861, 1.469, 10.139], [3.942, 10.897, 8.749], [10.582, 4.802, 4.513], [2.858, 8.313, 8.389]], "Ti": [[6.777, 11.485, 8.809], [8.78, 1.013, 4.222], [5.735, 9.323, 10.432], [5.266, 11.33, 6.114], [7.097, 7.003, 8.962], [4.44, 11.565, 11.146], [11.405, 2.12, 4.285], [3.329, 11.651, 4.052], [2.071, 2.187, 2.928], [2.876, 3.475, 0.6], [4.582, 8.684, 0.494], [9.85, 1.171, 11.722], [9.832, 10.787, 0.254], [11.577, 5.957, 9.242], [9.785, 11.544, 9.632], [8.152, 5.66, 4.512], [7.154, 9.422, 0.754], [10.703, 11.51, 4.837], [10.466, 0.727, 2.145], [3.047, 9.748, 6.284], [7.964, 8.213, 3.362], [4.957, 1.652, 8.879], [5.802, 9.188, 7.647], [2.04, 4.431, 5.201], [5.226, 5.586, 4.867], [0.436, 1.983, 0.617], [8.822, 9.119, 8.021], [8.676, 12.224, 6.943], [11.962, 4.0, 6.667], [12.221, 6.433, 5.376], [4.078, 3.952, 7.295], [10.722, 7.116, 3.043], [1.865, 5.601, 7.954], [3.194, 0.431, 7.168], [2.626, 10.364, 1.477], [3.389, 8.515, 3.232], [3.421, 3.942, 9.992], [5.54, 6.913, 2.332], [9.247, 6.57, 10.83], [4.757, 6.683, 7.369], [7.696, 10.207, 5.411], [5.911, 4.317, 9.609], [2.752, 7.051, 5.46], [5.314, 11.653, 1.398], [7.38, 11.809, 11.4], [1.642, 2.788, 8.151], [0.876, 4.216, 10.695], [10.768, 3.427, 8.978], [6.522, 1.619, 6.698], [1.227, 7.058, 10.187], [6.242, 0.202, 4.008], [8.343, 11.049, 2.651], [7.035, 3.098, 4.543], [6.831, 4.655, 6.953], [3.368, 5.042, 2.911], [7.587, 3.963, 11.772], [6.723, 7.017, 11.811], [10.017, 8.446, 5.396], [0.223, 8.966, 1.157]], "W": [[4.989, 5.118, 0.014], [8.332, 9.278, 10.585], [9.619, 8.279, 0.722], [7.402, 7.478, 6.23], [2.755, 0.549, 0.815], [5.247, 8.403, 5.165]], "Zr": [[0.665, 9.156, 4.356], [0.622, 11.786, 2.742], [1.448, 1.611, 5.472], [4.303, 2.369, 4.993], [11.161, 8.924, 10.39], [2.388, 9.486, 10.976], [9.201, 3.042, 6.401], [0.302, 4.336, 2.366], [8.531, 5.92, 1.485], [7.595, 1.34, 1.466], [9.62, 6.161, 7.249], [9.409, 3.36, 2.536], [10.39, 3.83, 11.835], [2.537, 6.654, 0.635], [2.357, 1.253, 10.391], [11.692, 6.384, 0.204], [4.178, 6.801, 10.226], [6.06, 3.983, 2.169], [0.954, 11.11, 8.649], [0.228, 8.241, 7.476], [0.286, 11.568, 11.813], [5.33, 2.031, 11.692], [11.394, 1.117, 7.346], [8.006, 1.871, 9.333]]}}, "structure_relaxed_by_dft": {"cubic_cell_side_angstrom": 12.253, "positions_angstrom": {"Pt": [[4.7, 1.741, 2.344], [1.255, 6.754, 3.103], [0.892, 11.293, 5.879], [10.728, 10.504, 7.23], [5.88, 9.976, 3.167], [10.525, 9.741, 3.013], [8.456, 4.617, 9.26], [12.002, 1.45, 10.117], [3.916, 10.962, 8.72], [10.694, 4.745, 4.618], [2.813, 8.355, 8.442]], "Ti": [[6.691, 11.46, 8.649], [8.754, 1.094, 4.198], [5.874, 9.374, 10.467], [5.166, 11.265, 5.984], [7.097, 7.012, 9.027], [4.743, 11.795, 10.936], [11.402, 2.175, 4.327], [3.216, 11.703, 4.039], [2.137, 2.003, 2.777], [2.811, 3.498, 0.611], [4.635, 8.726, 0.575], [9.941, 1.15, 11.659], [9.937, 10.769, 0.271], [11.547, 5.866, 9.223], [10.021, 11.51, 9.676], [8.275, 5.616, 4.578], [7.217, 9.483, 0.799], [10.654, 11.596, 4.832], [10.505, 0.775, 2.147], [2.981, 9.678, 6.251], [7.857, 8.167, 3.389], [4.809, 1.771, 8.75], [5.676, 9.215, 7.657], [1.806, 4.506, 5.28], [5.377, 5.627, 4.876], [0.447, 1.971, 0.534], [8.679, 9.26, 8.056], [8.745, 0.05, 7.055], [11.921, 4.001, 6.844], [0.003, 6.464, 5.465], [4.04, 4.072, 7.093], [10.736, 7.061, 3.102], [1.876, 5.697, 7.937], [3.045, 0.347, 7.055], [2.501, 10.382, 1.531], [3.459, 8.712, 3.295], [3.35, 4.077, 9.896], [5.321, 6.859, 2.336], [9.298, 6.392, 10.905], [4.743, 6.682, 7.419], [7.719, 10.303, 5.506], [5.838, 4.371, 9.578], [2.865, 6.952, 5.343], [5.175, 11.574, 1.33], [7.575, 11.691, 11.258], [1.735, 2.829, 8.086], [0.829, 4.154, 10.572], [10.565, 3.263, 9.104], [6.543, 1.599, 6.686], [1.254, 7.119, 10.283], [6.243, 0.235, 3.903], [8.424, 11.087, 2.625], [6.936, 3.126, 4.554], [6.832, 4.656, 6.965], [3.409, 4.789, 3.088], [7.553, 3.946, 11.738], [6.774, 7.02, 11.84], [9.991, 8.542, 5.371], [0.201, 8.896, 1.171]], "W": [[4.959, 5.185, 0.016], [8.432, 9.114, 10.699], [9.642, 8.231, 0.779], [7.41, 7.52, 6.272], [2.815, 0.524, 0.665], [5.296, 8.42, 5.187]], "Zr": [[0.679, 9.119, 4.326], [0.53, 11.73, 2.741], [1.424, 1.685, 5.352], [4.251, 2.18, 5.003], [11.207, 8.871, 10.424], [2.595, 9.709, 11.069], [9.189, 3.02, 6.433], [0.359, 4.274, 2.481], [8.523, 5.899, 1.52], [7.596, 1.294, 1.311], [9.599, 6.228, 7.277], [9.423, 3.39, 2.515], [10.397, 3.804, 11.842], [2.526, 6.712, 0.739], [2.43, 1.232, 10.327], [11.738, 6.242, 0.262], [4.206, 6.93, 10.282], [6.108, 3.998, 2.115], [0.978, 10.97, 8.679], [0.172, 8.233, 7.495], [0.27, 11.469, 11.76], [5.247, 2.16, 11.695], [11.528, 1.07, 7.386], [7.792, 1.824, 9.424]]}}, "run_times": ["tight r²SCAN relaxation in our DFT code, 6 runs (100 atoms): 79 to 257 s each on 16 vCPUs (AMD EPYC).", "r²SCAN relaxations in our DFT code at a strain of each sign, 18 runs (100 atoms): 124 to 357 s each on 16 vCPUs (AMD EPYC, Intel Xeon)."]}